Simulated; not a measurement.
{"series": "The ions of Ti(OMe)ₙ, in the gas", "what_changes": "the number of OMe ligands, n", "about": "These values are gathered from the members' own records, and the series may have further members that aren't given here. A pair of members is compared in the methods that have both. The methods disagree on it if two put it in opposite orders, each by more than any stated margin, and it's otherwise too close to tell if one is within that margin. Signs are counted likewise. A percentage is null where the mean size is within the margin. Agreement between methods doesn't show that they're right.", "quantities": [{"quantity": "the vertical ionisation energy, in eV", "methods_and_checks": ["Single points in PySCF, in a triple-zeta basis with diffuse functions (quadruple zeta for CCSD(T)), on ωB97X-D3(BJ) structures, with a shared spin–orbit shift and, unless the value is vertical, zero-point energy. A member may never have been made. The check that follows covers only the members that are marked as within it. On 24 measured vertical ionisation energies of transition metals' compounds (d⁰ and d¹⁰ halides and oxides, metallocenes and two carbonyls), ωB97M-V is off by a mean of 0.22 eV (2.3%), which passes the limit of 5% that was set beforehand, as do its trends."], "members": [{"member": "Ti(OMe)", "note": "The methods disagree on the spin of Ti(OMe): the doublet is lower in ωB97M-V, by up to 0.06 eV. The relaxed Ti(OMe) is taken as the quartet in every method.", "ωB97M-V": 6.19, "PBE0-D3(BJ)": 6.27, "r²SCAN-D4": 6.2, "B2GP-PLYP-D3(BJ)": 6.16, "CCSD(T)": 6.38}, {"member": "Ti(OMe)2", "ωB97M-V": 6.52, "PBE0-D3(BJ)": 6.55, "r²SCAN-D4": 6.54, "B2GP-PLYP-D3(BJ)": 6.5, "CCSD(T)": 6.58}, {"member": "Ti(OMe)3", "note": "CCSD(T) is unsure, since its triples move it by 0.63 eV for this value.", "ωB97M-V": 7.06, "PBE0-D3(BJ)": 6.89, "r²SCAN-D4": 6.6, "B2GP-PLYP-D3(BJ)": 6.64, "CCSD(T)": 6.8}, {"member": "Ti(OMe)4", "ωB97M-V": 9.78, "PBE0-D3(BJ)": 9.29, "r²SCAN-D4": 8.82, "B2GP-PLYP-D3(BJ)": 9.72, "CCSD(T)": 9.82}], "agreement": {"margin": 0.05, "all methods": {"on_each_member's_sign": {"agree": 4, "disagree": 0}, "on_each_pair's_order": {"agree": 6, "disagree": 0}}, "PBE0-D3(BJ) against ωB97M-V": {"on_each_member's_sign": {"agree": 4, "disagree": 0}, "on_each_pair's_order": {"agree": 6, "disagree": 0}, "mean_difference": -0.138, "mean_absolute_difference_as_percent_of_the_mean_size": 2.6, "mean_absolute_difference_in_changes_between_members_as_percent_of_their_mean_size": 16.9}, "r²SCAN-D4 against ωB97M-V": {"on_each_member's_sign": {"agree": 4, "disagree": 0}, "on_each_pair's_order": {"agree": 6, "disagree": 0}, "mean_difference": -0.347, "mean_absolute_difference_as_percent_of_the_mean_size": 4.9, "mean_absolute_difference_in_changes_between_members_as_percent_of_their_mean_size": 30.2}, "B2GP-PLYP-D3(BJ) against ωB97M-V": {"on_each_member's_sign": {"agree": 4, "disagree": 0}, "on_each_pair's_order": {"agree": 6, "disagree": 0}, "mean_difference": -0.132, "mean_absolute_difference_as_percent_of_the_mean_size": 1.8, "mean_absolute_difference_in_changes_between_members_as_percent_of_their_mean_size": 10.9}, "CCSD(T) against ωB97M-V": {"on_each_member's_sign": {"agree": 4, "disagree": 0}, "on_each_pair's_order": {"agree": 6, "disagree": 0}, "mean_difference": 0.0075, "mean_absolute_difference_as_percent_of_the_mean_size": 1.9, "mean_absolute_difference_in_changes_between_members_as_percent_of_their_mean_size": 12.1}}}, {"quantity": "the adiabatic ionisation energy, in eV", "methods_and_checks": ["Single points in PySCF, in a triple-zeta basis with diffuse functions (quadruple zeta for CCSD(T)), on ωB97X-D3(BJ) structures, with a shared spin–orbit shift and, unless the value is vertical, zero-point energy. A member may never have been made. Each ion has the lowest form that any start reached. Other isomers weren't searched for, and may lie lower. The check that follows covers only the members that are marked as within it. On 23 measured adiabatic ionisation energies of transition metals' compounds (small oxides, carbonyls, Cp compounds and three monofluorides), ωB97M-V is off by a mean of 0.22 eV (2.9%), which passes the limit of 5% that was set beforehand, as do its trends."], "members": [{"member": "Ti(OMe)", "note": "The methods disagree on the spin of Ti(OMe): the doublet is lower in ωB97M-V, by up to 0.06 eV. The relaxed Ti(OMe) is taken as the quartet in every method.", "ωB97M-V": 6.04, "PBE0-D3(BJ)": 6.11, "r²SCAN-D4": 6.04, "B2GP-PLYP-D3(BJ)": 5.98, "CCSD(T)": 6.0}, {"member": "Ti(OMe)2", "ωB97M-V": 6.35, "PBE0-D3(BJ)": 6.38, "r²SCAN-D4": 6.33, "B2GP-PLYP-D3(BJ)": 6.34, "CCSD(T)": 6.37}, {"member": "Ti(OMe)3", "ωB97M-V": 6.77, "PBE0-D3(BJ)": 6.63, "r²SCAN-D4": 6.4, "B2GP-PLYP-D3(BJ)": 6.43, "CCSD(T)": 6.56}, {"member": "Ti(OMe)4", "ωB97M-V": 8.85, "PBE0-D3(BJ)": 8.69, "r²SCAN-D4": 8.56, "B2GP-PLYP-D3(BJ)": 8.82, "CCSD(T)": 8.92}], "agreement": {"margin": 0.05, "all methods": {"on_each_member's_sign": {"agree": 4, "disagree": 0}, "on_each_pair's_order": {"agree": 6, "disagree": 0}}, "PBE0-D3(BJ) against ωB97M-V": {"on_each_member's_sign": {"agree": 4, "disagree": 0}, "on_each_pair's_order": {"agree": 6, "disagree": 0}, "mean_difference": -0.05, "mean_absolute_difference_as_percent_of_the_mean_size": 1.4, "mean_absolute_difference_in_changes_between_members_as_percent_of_their_mean_size": 9.7}, "r²SCAN-D4 against ωB97M-V": {"on_each_member's_sign": {"agree": 4, "disagree": 0}, "on_each_pair's_order": {"agree": 6, "disagree": 0}, "mean_difference": -0.17, "mean_absolute_difference_as_percent_of_the_mean_size": 2.4, "mean_absolute_difference_in_changes_between_members_as_percent_of_their_mean_size": 15.6}, "B2GP-PLYP-D3(BJ) against ωB97M-V": {"on_each_member's_sign": {"agree": 4, "disagree": 0}, "on_each_pair's_order": {"agree": 6, "disagree": 0}, "mean_difference": -0.11, "mean_absolute_difference_as_percent_of_the_mean_size": 1.6, "mean_absolute_difference_in_changes_between_members_as_percent_of_their_mean_size": 11.5}, "CCSD(T) against ωB97M-V": {"on_each_member's_sign": {"agree": 4, "disagree": 0}, "on_each_pair's_order": {"agree": 6, "disagree": 0}, "mean_difference": -0.04, "mean_absolute_difference_as_percent_of_the_mean_size": 1.2, "mean_absolute_difference_in_changes_between_members_as_percent_of_their_mean_size": 10.2}}}, {"quantity": "the adiabatic electron affinity, in eV", "methods_and_checks": ["Single points in PySCF, in a triple-zeta basis with diffuse functions (quadruple zeta for CCSD(T)), on ωB97X-D3(BJ) structures, with a shared spin–orbit shift and, unless the value is vertical, zero-point energy. A member may never have been made. Each ion has the lowest form that any start reached. Other isomers weren't searched for, and may lie lower. The check that follows covers only the members that are marked as within it. On 36 measured adiabatic electron affinities of transition metals' compounds (mostly oxides and carbonyls, with only two halides), ωB97M-V is off by a mean of 0.20 eV (9.8%), which passes the limit of 12% that was set beforehand, as do its trends."], "members": [{"member": "Ti(OMe)", "note": "The methods disagree on the spin of Ti(OMe): the doublet is lower in ωB97M-V, by up to 0.06 eV. The relaxed Ti(OMe) is taken as the quartet in every method.", "ωB97M-V": 0.77, "PBE0-D3(BJ)": 0.61, "r²SCAN-D4": 0.56, "B2GP-PLYP-D3(BJ)": 0.71, "CCSD(T)": 0.88}, {"member": "Ti(OMe)2", "note": "In the reference determinant of B2GP-PLYP-D3(BJ), Ti(OMe)2⁻ is a mixture of spins (⟨S²⟩ is 1.08, against 0.75 for a pure doublet), which makes B2GP-PLYP-D3(BJ) less sure.", "ωB97M-V": 0.58, "PBE0-D3(BJ)": 0.39, "r²SCAN-D4": 0.34, "B2GP-PLYP-D3(BJ)": 0.39, "CCSD(T)": 0.57}, {"member": "Ti(OMe)3", "note": "Ti(OMe)3⁻ holds its electron so weakly that more diffuse functions might bind it markedly more.", "ωB97M-V": 0.06, "PBE0-D3(BJ)": -0.09, "r²SCAN-D4": -0.05, "B2GP-PLYP-D3(BJ)": -0.03, "CCSD(T)": 0.12}, {"member": "Ti(OMe)4", "ωB97M-V": 0.5, "PBE0-D3(BJ)": 0.32, "r²SCAN-D4": 0.04, "B2GP-PLYP-D3(BJ)": 0.16, "CCSD(T)": 0.23}], "agreement": {"margin": 0.05, "all methods": {"on_each_member's_sign": {"agree": 2, "disagree": 1, "too_close_to_tell": 1}, "on_each_pair's_order": {"agree": 6, "disagree": 0}}, "PBE0-D3(BJ) against ωB97M-V": {"on_each_member's_sign": {"agree": 3, "disagree": 1}, "on_each_pair's_order": {"agree": 6, "disagree": 0}, "mean_difference": -0.17, "mean_absolute_difference_as_percent_of_the_mean_size": 35.6, "mean_absolute_difference_in_changes_between_members_as_percent_of_their_mean_size": 6.3}, "r²SCAN-D4 against ωB97M-V": {"on_each_member's_sign": {"agree": 2, "disagree": 0, "too_close_to_tell": 2}, "on_each_pair's_order": {"agree": 6, "disagree": 0}, "mean_difference": -0.255, "mean_absolute_difference_as_percent_of_the_mean_size": 53.4, "mean_absolute_difference_in_changes_between_members_as_percent_of_their_mean_size": 48.9}, "B2GP-PLYP-D3(BJ) against ωB97M-V": {"on_each_member's_sign": {"agree": 3, "disagree": 0, "too_close_to_tell": 1}, "on_each_pair's_order": {"agree": 6, "disagree": 0}, "mean_difference": -0.17, "mean_absolute_difference_as_percent_of_the_mean_size": 35.6, "mean_absolute_difference_in_changes_between_members_as_percent_of_their_mean_size": 42.5}, "CCSD(T) against ωB97M-V": {"on_each_member's_sign": {"agree": 4, "disagree": 0}, "on_each_pair's_order": {"agree": 6, "disagree": 0}, "mean_difference": -0.0275, "mean_absolute_difference_as_percent_of_the_mean_size": 23.6, "mean_absolute_difference_in_changes_between_members_as_percent_of_their_mean_size": 54.8}}}, {"quantity": "the peak of the total cross section for ionisation by electrons, in Å²", "methods_and_checks": ["The binary-encounter-Bethe (BEB) model, on PySCF's Hartree–Fock orbitals with its threshold moved to DFT's ionisation energy, or on G₀W₀'s levels from ωB97X-D3(BJ). Both have core potentials beyond Ne. On 1 measured peak cross section of a transition metal's compound, BEB on Hartree–Fock's levels is off by 0.30 Å² (2.0%), but that is too few to judge."], "members": [{"member": "Ti(OMe)", "note": "The methods disagree on the spin of Ti(OMe): the doublet is lower in ωB97M-V, by up to 0.06 eV. The relaxed Ti(OMe) is taken as the quartet in every method.", "BEB on Hartree–Fock's levels": 8.93, "BEB on G₀W₀'s levels": 10.4}, {"member": "Ti(OMe)2", "BEB on Hartree–Fock's levels": 12.5, "BEB on G₀W₀'s levels": 14.5}, {"member": "Ti(OMe)3", "BEB on Hartree–Fock's levels": 16.3, "BEB on G₀W₀'s levels": 19.0}, {"member": "Ti(OMe)4", "BEB on Hartree–Fock's levels": 20.3, "BEB on G₀W₀'s levels": 23.5}], "agreement": {"BEB on G₀W₀'s levels against BEB on Hartree–Fock's levels": {"on_each_member's_sign": {"agree": 4, "disagree": 0}, "on_each_pair's_order": {"agree": 6, "disagree": 0}, "mean_difference": 2.34, "mean_absolute_difference_as_percent_of_the_mean_size": 16.1, "mean_absolute_difference_in_changes_between_members_as_percent_of_their_mean_size": 15.5}}}, {"quantity": "the mean static electronic polarisability, in Å³", "methods_and_checks": ["ωB97M-V without its VV10 term, in PySCF, with all electrons in x2c-TZVPPall and diffuse functions. The polarisability is the electronic part alone, from the dipole in small static fields. The check that follows covers only the members that are marked as within it. On 16 measured polarisabilities (of hydrides, halides, three metallocenes and OsO4), ωB97M-V is off by a mean of 0.31 Å³ (3.6%), which passes the limit of 6% that was set beforehand, as do its trends."], "members": [{"member": "Ti(OMe)", "note": "The methods disagree on the spin of Ti(OMe): the doublet is lower in ωB97M-V, by up to 0.06 eV. The relaxed Ti(OMe) is taken as the quartet in every method.", "ωB97M-V": 17.5}, {"member": "Ti(OMe)2", "ωB97M-V": 13.1}, {"member": "Ti(OMe)3", "ωB97M-V": 13.9}, {"member": "Ti(OMe)4", "ωB97M-V": 16.4}]}]}